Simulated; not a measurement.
{"formula": "Ag3MnPd3O8", "space_group": "C2/m", "property": "magnetic ground state among collinear orders", "method": {"name": "r²SCAN", "program": "dft", "known_error": "On oxides and halides that come out as metals without a U in our tests, it told rightly whether a magnet has a net moment or is an antiferromagnet in 25 of 44, and gave moments to 32 of 38 that have no magnetic order. Its competing phases and elements may have used any of our builds. Put on one zero, their energies agreed within 0.13 meV per atom in nine of ten, but about one magnetic run in fifty ended in another state."}, "notes": ["The moments are spins alone, and a site's is that within a sphere whose radius is about 0.4 of its atom's shortest bond.", "A label such as Pd1 counts that element's sites, in the structure's order.", "In our tests r²SCAN made most magnetic metals' net moments too large, a few by over half. A weak moment can be several times too large, and even a large one may not be real.", "Without a U, r²SCAN can turn an insulating oxide or halide with moments into a metal."], "caution": "Some of these results are doubtful; see the notes after them.", "structure": {"cell": {"a": 10.971, "b": 5.979, "c": 8.015, "beta": 129.15}, "sites": [["Ag", "2a", 0, 0, 0], ["Ag", "4e", 0.25, 0.25, 0], ["Mn", "2d", 0, 0.5, 0.5], ["Pd", "2c", 0, 0, 0.5], ["Pd", "4f", 0.25, 0.25, 0.5], ["O", "4i", 0.0967, 0, 0.3234], ["O", "4i", 0.414, 0, 0.6449], ["O", "8j", 0.1439, 0.2629, 0.6741]], "relaxed_in": "r²SCAN", "starting_structure": "a calculated one from the Alexandria database"}, "values": {"magnetic_order": "ferrimagnetic", "kind_of_order_is_decided_in_this_method": false, "net_moment_μB_per_formula_unit": 4.0, "magnetisation_T": 0.23, "site_moments_μB": {"Mn": 2.53, "Pd1": -0.51, "Pd2": 0.52, "O1": -0.08, "O2": 0.05, "O3": 0.11}, "list_of_orders": [{"order": "parallel spins on Mn and Pd2 with Pd1 opposed", "energy_meV_per_magnetic_atom": 0}, {"order": "spins opposed in none of the Pd2–Pd2 pairs at 2.99 Å, none of the Mn–Pd2 pairs at 3.12 Å and all of the Pd2–Pd2 pairs at 6.23 Å", "energy_meV_per_magnetic_atom": 2.7}, {"order": "spins opposed in half of the Pd2–Pd2 pairs at 2.99 Å, 1/4 of the Mn–Pd2 pairs at 3.12 Å and half of the Pd2–Pd2 pairs at 6.23 Å", "energy_meV_per_magnetic_atom": 4.0}, {"order": "spins opposed in all of the Pd2–Pd2 pairs at 2.99 Å, half of the Mn–Pd2 pairs at 3.12 Å and all of the Pd2–Pd2 pairs at 6.23 Å", "energy_meV_per_magnetic_atom": 6.2}]}, "ground_state": {"method": "r²SCAN", "program": "dft", "energy_above_hull_meV_per_atom": 99}, "notes_on_the_results": {"notes": ["By their coarse meshes of k-points, the list's energies can be several meV off.", "The magnetic order is undecided, since the lowest states are too close to rank with confidence. One of them has opposed spins and no net moment, and the values are for another. Spins are opposed in all of the Mn–Pd1 pairs at 2.99 Å and in none of the Pd2–Pd2 pairs at 2.99 Å.", "This is the lowest state found from 30 collinear starts. The list's distances and energies, per Mn or Pd atom, are from rougher runs with fewer k-points, on the structure relaxed from parallel spins. With the full k-points, and relaxed only where that promised a gain, the best other state whose large spins aren't parallel lies 2.8 meV per Mn or Pd atom higher. The list leaves out further states, from +10.1 up.", "It isn't a half-metal: the minority spin has a gap of 0.35 eV, but the bands that touch have opposite spins."]}}